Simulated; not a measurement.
{"formula": "AlI3", "space_group": "P2_1/c", "property": "relaxed structure and ground state", "method": {"name": "r²SCAN0", "program": "dft", "in_general": "The crystal is relaxed with density functional theory in a plane-wave PAW code, using r²SCAN0, a hybrid of r²SCAN with a quarter of exact exchange, with spin. DFT starts from a learned potential's guess (PET-MAD or PET-OMat) where that lies near the starting structure, and from the starting structure too where the guess goes far. A few collinear magnetic orders are tried wherever a moment survives, and the relaxation keeps the starting symmetry unless such an order lowers it. All this is at 0 K, for perfectly ordered crystals, without zero-point energy, spin–orbit coupling, a Hubbard U or long-range dispersion forces. Here r²SCAN relaxes each crystal first and searches its magnetic orders. r²SCAN0 then relaxes it again on a coarser k-mesh, and its energy is corrected to the usual mesh by the change that r²SCAN shows between the two. In HSE06, where we tested it, that leaves an error of about 2 meV per atom in an insulator, and up to 20 in a metal. Where both functionals give a crystal no moments and a gap of over 0.15 eV, and r²SCAN shows that the coarser mesh displaces its structure, that is corrected in the same way.", "caveats": ["Spin–orbit coupling, which is left out, may narrow this gap. In our tests on 207 iodides, pooled over methods from PBE and r²SCAN to hybrids and G₀W₀, it took 0.2 eV off the gap in the median, and up to 0.5."]}, "values": {"volume_Å3_per_atom": 45.16, "density_g_per_cm3": 3.75, "formation_energy_eV_per_atom": -0.852, "band_gap_eV": 5.23, "least_direct_gap_eV": 5.25, "magnetic_order": "none"}, "structure": {"cell": {"a": 9.813, "b": 6.315, "c": 12.272, "beta": 108.15}, "sites": [["Al", "4e", 0.1908, 0.003, 0.0473], ["I", "4e", 0.0013, 0.7202, 0.3873], ["I", "4e", 0.3205, 0.2579, 0.4546], ["I", "4e", 0.3255, 0.7318, 0.7049]], "relaxed_in": "r²SCAN0", "starting_structure": "a measured one from the Crystallography Open Database", "before_relaxation": {"space_group": "P2_1/c", "cell": {"a": 9.591, "b": 6.069, "c": 11.902, "beta": 108.05}, "sites": [["Al", "4e", 0.1947, 0.0019, 0.0485], ["I", "4e", 0.0008, 0.7312, 0.3833], ["I", "4e", 0.3274, 0.2495, 0.4538], ["I", "4e", 0.3295, 0.7448, 0.7094]]}}, "measured": ["Measured at an unlisted temperature: a = 9.591 Å, b = 6.069 Å, c = 11.902 Å and β = 108.05° (Zeitschrift für Kristallographie 219, 88, 2004; COD 8104000). The relaxed volume is 9.7% larger. In the measured cell, the relaxed fractional coordinates put every atom within 0.10 Å of its measured place."], "notes_on_the_results": {"notes": ["Relaxed AlI₃: space group P2_1/c, 16 atoms in the primitive cell, 45.16 Å³ per atom, 3.75 g/cm³", "Neighbours: Al has 4 I (2 at 2.47 and 2 at 2.65 Å) [AlI₄ tetrahedron, angles 96 to 120°]. I1 has 2 Al at 2.65 Å (84° apart). I2 has 1 Al at 2.47 Å. I3 has 1 Al at 2.47 Å. The shortest Al–Al distance is 3.56 Å.", "The strongest bonds, judged by their lengths, form separate Al₂I₆ groups, and the shortest contact between those is I–I at 4.36 Å.", "Formation energy: −0.852 eV per atom, from fcc Al (space group Fm-3m) and solid I₂ (space group Cmce).", "Magnetism: no moments.", "r²SCAN had relaxed the crystal to 45.36 Å³ per atom.", "Band gap (r²SCAN0): 5.23 eV, indirect, from a point near k = (0.33, 0.42, 0.17) to Γ. The least direct gap is 5.25 eV, at Γ. Spin–orbit coupling, which is left out, may narrow this gap. In our tests on 207 iodides, pooled over methods from PBE and r²SCAN to hybrids and G₀W₀, it took 0.2 eV off the gap in the median, and up to 0.5. On this structure r²SCAN's gap is 3.69 eV, and its least direct gap is 3.71 eV. Here k is in the reciprocal axes of the conventional cell."]}, "run_times": {"this_calculation": ["r²SCAN single point, 2 runs (16 atoms): 8 s (9 k-points) and 22 s (18 k-points, spin-polarised) on 4 vCPUs (AMD EPYC).", "r²SCAN single point (16 atoms, 48 k-points): 8 s on 16 vCPUs (AMD EPYC).", "r²SCAN relaxation, 2 runs (16 atoms): 11 s (48 k-points, 2 steps) and 12 s (18 k-points, 6 steps) on 16 vCPUs (AMD EPYC).", "r²SCAN0 relaxation (16 atoms, 9 k-points, 4 steps): 45 s on 16 vCPUs (AMD EPYC).", "r²SCAN single point with band energies, 3 runs (16 atoms, 18 k-points): from 7 s (bands at 15 k-points) to 18 s (bands at 44 k-points) on 16 vCPUs, summing to 33 s.", "r²SCAN0 single point with band energies (16 atoms, 12 k-points, bands at 1 k-point): 32 s on 32 vCPUs (AMD EPYC).", "Together these used 48 vCPU-minutes."]}}